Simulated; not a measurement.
{"formula": "AgCd3(CO3)4", "space_group": "C2", "property": "magnetic ground state among collinear orders", "method": {"name": "r²SCAN", "program": "dft", "known_error": "On oxides and halides that come out as metals without a U in our tests, it told rightly whether a magnet has a net moment or is an antiferromagnet in 25 of 44, and gave moments to 32 of 38 that have no magnetic order. Its competing phases and elements may have used any of our builds. Put on one zero, their energies agreed within 0.13 meV per atom in nine of ten, but about one magnetic run in fifty ended in another state."}, "notes": ["The moments are spins alone, and a site's is that within a sphere whose radius is about 0.4 of its atom's shortest bond.", "A label such as O7 counts that element's sites, in the structure's order.", "Without a U, r²SCAN can turn an insulating oxide or halide with moments into a metal.", "r²SCAN can give a metal moments that are too large, or that the real one lacks, and can choose the wrong order."], "caution": "Some of these results are doubtful; see the notes after them.", "structure": {"cell": {"a": 7.942, "b": 9.998, "c": 6.432, "beta": 110.46}, "sites": [["Ag", "2a", 0, 0, 0], ["Cd", "2a", 0, 0.4914, 0], ["Cd", "4c", 0.2403, 0.7747, 0.5222], ["C", "2b", 0, 0.0373, 0.5], ["C", "2b", 0, 0.5129, 0.5], ["C", "4c", 0.2394, 0.7484, 0.0233], ["O", "2b", 0, 0.6409, 0.5], ["O", "2b", 0, 0.9094, 0.5], ["O", "4c", 0.0607, 0.4483, 0.3687], ["O", "4c", 0.074, 0.1, 0.3804], ["O", "4c", 0.1759, 0.8118, 0.155], ["O", "4c", 0.1988, 0.3139, 0.1033], ["O", "4c", 0.2387, 0.62, 0.0209]], "relaxed_in": "r²SCAN", "starting_structure": "a calculated one from the Alexandria database"}, "values": {"magnetic_order": "ferromagnetic", "kind_of_order_is_decided_in_this_method": true, "net_moment_μB_per_formula_unit": 1.0, "magnetisation_T": 0.049, "site_moments_μB": {"Ag": 0.28, "O7": 0.07, "O5": 0.09, "O4": 0.05}, "spin_polarisation_at_fermi_level_percent": -94, "whole_band_gap_of_the_insulating_spin_eV": 3.48, "list_of_orders": [{"order": "parallel spins", "energy_meV_per_magnetic_atom": 0}, {"order": "spins opposed in none of the Ag–Ag pairs at 6.38 Å and all at 6.43 Å", "energy_meV_per_magnetic_atom": 15.8}, {"order": "spins opposed in half of the Ag–Ag pairs at 6.38 Å and none at 6.43 Å", "energy_meV_per_magnetic_atom": 18.4}, {"order": "spins opposed in all of the Ag–Ag pairs at 6.38 Å and all at 6.43 Å", "energy_meV_per_magnetic_atom": 29}]}, "ground_state": {"method": "r²SCAN", "program": "dft", "energy_above_hull_meV_per_atom": 46}, "notes_on_the_results": {"notes": ["By their coarse meshes of k-points, the list's energies can be several meV off.", "The polarisation is averaged over about 0.1 eV, and is negative since it favours the minority spin.", "The crystal's relaxation began in space group R32 with 20 atoms in the primitive cell, and didn't keep that symmetry.", "This is the lowest state found from 13 collinear starts. The list's distances and energies, per Ag, are from rougher runs with fewer k-points, on one structure close to the final one. With the two compared states relaxed and with the full k-points, the best other state lies 12.7 meV per Ag higher. The list leaves out further states, from +32 up.", "The starting structure's symmetry leaves electrons in a partly filled degenerate level, so strains that split it were tried too, and led to this state.", "The ground state's Fermi level lies about 0.4 eV below a gap of about 3.0 eV, with 1 hole between them for every 20 atoms. A functional without exact exchange, or a high symmetry, can spread out a carrier that the real crystal traps. It is a half-metal, with its gap in the majority spin. The polarisation's average reaches an edge of that gap, so the polarisation isn't a half-metal's 100% in the other spin, and the crystal may only be near one."]}}